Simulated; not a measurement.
{"material": "Zn₀.₆₈₇₅Cd₀.₃₁₂₅Se/GaAs₀.₀₆₂₅P₀.₆₂₅Sb₀.₃₁₂₅ on Ge(110)", "family": "junctions between semiconductors of different families", "design": {"substrate": "Ge", "face": "110", "first": "Zn0.6875Cd0.3125Se", "second": "GaAs0.0625P0.625Sb0.3125"}, "junction": "Zn₀.₆₈₇₅Cd₀.₃₁₂₅Se/GaAs₀.₀₆₂₅P₀.₆₂₅Sb₀.₃₁₂₅ on Ge(110)", "substrate": "Ge", "face": "110", "method": "VASP. Each layer is strained to the substrate's lattice and relaxed in r²SCAN+rVV10. Its band edges are HSE06's, plus the shift that spin–orbit coupling gives the valence edge in r²SCAN. A superlattice of the two, relaxed in r²SCAN, lines them up. An alloy's conduction edge is the centre of its lowest unfolded valley. Its valence edge comes from the centre of its cell's three top levels, split again by the standard three-band formula, with its parents' calculated splitting under this strain and the cell's own strength of spin–orbit coupling.", "check_against_measurements": {"summary": "Against 14 measured junctions between families, the barrier for holes missed by 0.38 eV on average and by up to 0.75. Ten have germanium or its tin alloy as one side, six of them from one laboratory, and all ten steps came out too large in size. Only two join a III–V to a II–VI, and both came out about 0.2 eV too small. The other two, with silicon and copper chloride, came out 0.6 eV too small, and silicon-rich layers were left out of these rules after that was seen. Ten were measured on (001), where the offset depends on the interface's make-up, and all were calculated on (110). Barriers for electrons missed by 0.34 on average, their changes were no better than predicting none, and the gaps weren't scored.", "properties": {"barrier for holes": {"bar": "missed, with values 0.38 eV off on average against a bar of 0.34, though its error in a change is 0.17 where predicting no change has 0.49", "least_change_taken_as_resolved": "0.65 eV"}}, "failed": {"barrier for electrons": "an error in a change of 0.34 eV, against a bar of 0.17 and 0.33 for predicting no change"}}, "limits": "The atoms are at rest and the interfaces abrupt. Each layer is taken as coherent and uniform, whether or not it could be grown so. This method's gaps are mostly too small, by up to about 0.3 eV in cubic III–V compounds, 0.5 in cubic II–VI ones and 0.9 in ZnO, so it can close a narrow gap that is really open. Real interfaces between families mix and dope each other, which is left out. Against the centre of the top levels in cells of 256 atoms, in r²SCAN without spin–orbit coupling, an alloy's valence edge was mostly within 0.04 eV, but up to 0.12 too low in alloys of very unlike anions, whose highest, partly localised level lay up to 0.18 above it. The small cell also mixes the valleys, so the conduction edge can lie 0.3 eV above the cell's lowest level, and is then uncertain by about 0.1.", "definition": "A barrier is the step in energy that a carrier meets in passing from the first layer into the second, as the mean of the superlattice's two interfaces. For electrons it is the second layer's conduction edge less the first's, and for holes the first layer's valence edge less the second's.", "barriers_eV": {"HSE06": {"electrons": 0.523, "holes": -0.879}, "HSE06 with spin–orbit coupling": {"electrons": 0.523, "holes": -0.905}}, "alignment_as_calculated": "of type II, with electrons in the first layer and holes in the second, whose edges lie 0.99 eV apart, though its smaller barrier is near enough to zero for the method's error to change the type", "first_layer": {"material": "Zn0.6875Cd0.3125Se", "cell": "one special quasirandom structure of 32 atoms", "unstrained_a_by_Vegards_law_A": 5.794, "mean_strain_in_plane_percent": -2.49, "strain_along_growth_axis_percent": 2.24, "mean_tensile_stress_in_plane_GPa": -2.6, "mean_bond_lengths_A": {"Cd–Se": 2.601, "Zn–Se": 2.44}, "band_gap_eV": {"HSE06": 1.986, "HSE06 with spin–orbit coupling": 1.893}, "HSE06_valleys_above_conduction_edge_eV": {"Γ": [0.0], "L": [1.6, 1.61, 1.25, 1.23], "X": [1.73, 1.73, 1.4], "Δ": [1.84, 1.84, 1.54]}, "splitting_of_top_two_valence_bands_from_its_parents_under_this_strain_eV": 0.138, "small_cells_own_highest_level_above_the_valence_edge_eV": -0.003, "structure_before_relaxing": {"cell_A": [[7.99, 0.0, 0.0], [0.0, 11.3, 0.0], [0.0, 0.0, 8.319]], "symbols": ["Zn", "Se", "Zn", "Se", "Cd", "Se", "Zn", "Se", "Zn", "Se", "Zn", "Se", "Zn", "Se", "Cd", "Se", "Zn", "Se", "Zn", "Se", "Zn", "Se", "Zn", "Se", "Zn", "Se", "Cd", "Se", "Cd", "Se", "Cd", "Se"], "positions_A": [[0.0, 0.0, 1.04], [0.0, 1.412, 3.119], [1.998, 2.825, 3.119], [1.998, 4.238, 1.04], [0.0, 0.0, 5.199], [0.0, 1.412, 7.279], [1.998, 2.825, 7.279], [1.998, 4.238, 5.199], [0.0, 5.65, 1.04], [0.0, 7.062, 3.119], [1.998, 8.475, 3.119], [1.998, 9.888, 1.04], [0.0, 5.65, 5.199], [0.0, 7.062, 7.279], [1.998, 8.475, 7.279], [1.998, 9.888, 5.199], [3.995, 0.0, 1.04], [3.995, 1.412, 3.119], [5.993, 2.825, 3.119], [5.993, 4.238, 1.04], [3.995, 0.0, 5.199], [3.995, 1.412, 7.279], [5.993, 2.825, 7.279], [5.993, 4.238, 5.199], [3.995, 5.65, 1.04], [3.995, 7.062, 3.119], [5.993, 8.475, 3.119], [5.993, 9.888, 1.04], [3.995, 5.65, 5.199], [3.995, 7.062, 7.279], [5.993, 8.475, 7.279], [5.993, 9.888, 5.199]]}, "structure_after_relaxing": {"cell_A": [[7.99, 0.0, 0.0], [0.0, 11.3, 0.0], [0.0, 0.0, 8.377]], "symbols": ["Zn", "Se", "Zn", "Se", "Cd", "Se", "Zn", "Se", "Zn", "Se", "Zn", "Se", "Zn", "Se", "Cd", "Se", "Zn", "Se", "Zn", "Se", "Zn", "Se", "Zn", "Se", "Zn", "Se", "Cd", "Se", "Cd", "Se", "Cd", "Se"], "positions_A": [[0.025, 0.126, 1.069], [-0.003, 1.532, 3.024], [2.017, 2.852, 3.116], [2.015, 4.17, 1.055], [0.036, 0.155, 5.226], [0.009, 1.5, 7.457], [2.017, 2.85, 7.371], [1.92, 4.055, 5.24], [0.016, 5.56, 1.06], [0.101, 6.904, 3.137], [1.973, 8.477, 3.089], [1.977, 9.992, 1.161], [0.021, 5.55, 5.207], [0.01, 6.805, 7.321], [1.961, 8.542, 7.362], [2.091, 9.856, 5.106], [3.963, 0.118, 1.064], [3.992, 1.439, 3.142], [5.969, 2.86, 3.117], [5.974, 4.197, 1.062], [3.964, 0.107, 5.212], [3.975, 1.404, 7.327], [5.966, 2.839, 7.373], [6.079, 4.077, 5.237], [3.978, 5.577, 1.062], [3.9, 7.02, 3.001], [6.03, 8.502, 3.105], [6.001, 10.101, 1.054], [3.988, 5.632, 5.202], [3.987, 6.926, 7.452], [6.032, 8.505, 7.383], [5.899, 9.971, 5.244]]}}, "second_layer": {"material": "GaAs0.0625P0.625Sb0.3125", "cell": "one special quasirandom structure of 32 atoms", "unstrained_a_by_Vegards_law_A": 5.659, "mean_strain_in_plane_percent": -0.16, "strain_along_growth_axis_percent": 0.11, "mean_tensile_stress_in_plane_GPa": -0.1, "mean_bond_lengths_A": {"Ga–As": 2.453, "Ga–P": 2.387, "Ga–Sb": 2.585}, "band_gap_eV": {"HSE06": 1.631, "HSE06 with spin–orbit coupling": 1.511}, "HSE06_valleys_above_conduction_edge_eV": {"Δ": [0.09, 0.09, 0.0], "L": [0.05, 0.03, 0.03, 0.03], "X": [0.17, 0.17, 0.05], "Γ": [0.07]}, "splitting_of_top_two_valence_bands_from_its_parents_under_this_strain_eV": 0.013, "small_cells_own_highest_level_above_the_valence_edge_eV": 0.146, "structure_before_relaxing": {"cell_A": [[7.99, 0.0, 0.0], [0.0, 11.3, 0.0], [0.0, 0.0, 8.011]], "symbols": ["Ga", "As", "Ga", "P", "Ga", "Sb", "Ga", "P", "Ga", "Sb", "Ga", "Sb", "Ga", "P", "Ga", "P", "Ga", "Sb", "Ga", "P", "Ga", "P", "Ga", "P", "Ga", "P", "Ga", "Sb", "Ga", "P", "Ga", "P"], "positions_A": [[0.0, 0.0, 1.001], [0.0, 1.412, 3.004], [1.998, 2.825, 3.004], [1.998, 4.238, 1.001], [0.0, 0.0, 5.007], [0.0, 1.412, 7.009], [1.998, 2.825, 7.009], [1.998, 4.238, 5.007], [0.0, 5.65, 1.001], [0.0, 7.062, 3.004], [1.998, 8.475, 3.004], [1.998, 9.888, 1.001], [0.0, 5.65, 5.007], [0.0, 7.062, 7.009], [1.998, 8.475, 7.009], [1.998, 9.888, 5.007], [3.995, 0.0, 1.001], [3.995, 1.412, 3.004], [5.993, 2.825, 3.004], [5.993, 4.238, 1.001], [3.995, 0.0, 5.007], [3.995, 1.412, 7.009], [5.993, 2.825, 7.009], [5.993, 4.238, 5.007], [3.995, 5.65, 1.001], [3.995, 7.062, 3.004], [5.993, 8.475, 3.004], [5.993, 9.888, 1.001], [3.995, 5.65, 5.007], [3.995, 7.062, 7.009], [5.993, 8.475, 7.009], [5.993, 9.888, 5.007]]}, "structure_after_relaxing": {"cell_A": [[7.99, 0.0, 0.0], [0.0, 11.3, 0.0], [0.0, 0.0, 8.012]], "symbols": ["Ga", "As", "Ga", "P", "Ga", "Sb", "Ga", "P", "Ga", "Sb", "Ga", "Sb", "Ga", "P", "Ga", "P", "Ga", "Sb", "Ga", "P", "Ga", "P", "Ga", "P", "Ga", "P", "Ga", "Sb", "Ga", "P", "Ga", "P"], "positions_A": [[-0.0, 0.095, 1.144], [0.0, 1.498, 3.102], [1.933, 3.006, 3.026], [2.022, 4.285, 0.967], [-0.0, -0.162, 4.964], [0.0, 1.467, 6.992], [2.13, 2.942, 6.979], [2.024, 4.29, 5.032], [0.0, 5.578, 0.845], [-0.0, 7.014, 3.024], [2.168, 8.443, 3.144], [2.033, 9.844, 0.977], [0.0, 5.521, 5.129], [0.0, 6.977, 6.95], [1.987, 8.31, 6.888], [2.032, 9.821, 5.05], [3.995, 0.176, 0.797], [3.995, 1.458, 3.027], [6.057, 3.006, 3.026], [5.968, 4.285, 0.967], [3.995, -0.088, 5.14], [3.995, 1.508, 6.917], [5.86, 2.942, 6.979], [5.967, 4.29, 5.032], [3.995, 5.681, 1.005], [3.995, 6.978, 3.052], [5.823, 8.443, 3.144], [5.957, 9.844, 0.977], [3.995, 5.632, 5.005], [3.995, 6.986, 6.969], [6.004, 8.31, 6.888], [5.959, 9.821, 5.05]]}}, "superlattice_before_relaxing": {"cell_A": [[7.99, 0.0, 0.0], [0.0, 11.3, 0.0], [0.0, 0.0, 32.778]], "symbols": ["Zn", "Se", "Zn", "Se", "Cd", "Se", "Zn", "Se", "Zn", "Se", "Zn", "Se", "Zn", "Se", "Cd", "Se", "Zn", "Se", "Zn", "Se", "Zn", "Se", "Zn", "Se", "Zn", "Se", "Cd", "Se", "Cd", "Se", "Cd", "Se", "Zn", "Se", "Zn", "Se", "Cd", "Se", "Zn", "Se", "Zn", "Se", "Zn", "Se", "Zn", "Se", "Cd", "Se", "Zn", "Se", "Zn", "Se", "Zn", "Se", "Zn", "Se", "Zn", "Se", "Cd", "Se", "Cd", "Se", "Cd", "Se", "Ga", "As", "Ga", "P", "Ga", "Sb", "Ga", "P", "Ga", "Sb", "Ga", "Sb", "Ga", "P", "Ga", "P", "Ga", "Sb", "Ga", "P", "Ga", "P", "Ga", "P", "Ga", "P", "Ga", "Sb", "Ga", "P", "Ga", "P", "Ga", "As", "Ga", "P", "Ga", "Sb", "Ga", "P", "Ga", "Sb", "Ga", "Sb", "Ga", "P", "Ga", "P", "Ga", "Sb", "Ga", "P", "Ga", "P", "Ga", "P", "Ga", "P", "Ga", "Sb", "Ga", "P", "Ga", "P"], "positions_A": [[0.025, 0.126, 1.069], [7.988, 1.532, 3.024], [2.017, 2.852, 3.116], [2.015, 4.17, 1.055], [0.036, 0.155, 5.226], [0.009, 1.5, 7.457], [2.017, 2.85, 7.371], [1.92, 4.055, 5.24], [0.016, 5.56, 1.06], [0.101, 6.904, 3.137], [1.973, 8.477, 3.089], [1.977, 9.992, 1.161], [0.021, 5.55, 5.207], [0.01, 6.805, 7.321], [1.961, 8.542, 7.362], [2.091, 9.856, 5.106], [3.963, 0.118, 1.064], [3.992, 1.439, 3.142], [5.969, 2.86, 3.117], [5.974, 4.197, 1.062], [3.964, 0.107, 5.212], [3.975, 1.404, 7.327], [5.966, 2.839, 7.373], [6.079, 4.077, 5.237], [3.978, 5.577, 1.062], [3.9, 7.02, 3.001], [6.03, 8.502, 3.105], [6.001, 10.101, 1.054], [3.988, 5.632, 5.202], [3.987, 6.926, 7.452], [6.032, 8.505, 7.383], [5.899, 9.971, 5.244], [0.025, 0.126, 9.446], [7.988, 1.532, 11.401], [2.017, 2.852, 11.494], [2.015, 4.17, 9.432], [0.036, 0.155, 13.604], [0.009, 1.5, 15.834], [2.017, 2.85, 15.748], [1.92, 4.055, 13.617], [0.016, 5.56, 9.437], [0.101, 6.904, 11.515], [1.973, 8.477, 11.466], [1.977, 9.992, 9.539], [0.021, 5.55, 13.584], [0.01, 6.805, 15.698], [1.961, 8.542, 15.74], [2.091, 9.856, 13.483], [3.963, 0.118, 9.441], [3.992, 1.439, 11.52], [5.969, 2.86, 11.494], [5.974, 4.197, 9.439], [3.964, 0.107, 13.59], [3.975, 1.404, 15.704], [5.966, 2.839, 15.75], [6.079, 4.077, 13.615], [3.978, 5.577, 9.439], [3.9, 7.02, 11.378], [6.03, 8.502, 11.483], [6.001, 10.101, 9.431], [3.988, 5.632, 13.579], [3.987, 6.926, 15.829], [6.032, 8.505, 15.76], [5.899, 9.971, 13.621], [0.0, 0.095, 17.898], [0.0, 1.498, 19.857], [1.933, 3.006, 19.781], [2.022, 4.285, 17.722], [0.0, 11.138, 21.719], [0.0, 1.467, 23.746], [2.13, 2.942, 23.734], [2.024, 4.29, 21.787], [0.0, 5.578, 17.6], [7.99, 7.014, 19.779], [2.168, 8.443, 19.898], [2.033, 9.844, 17.731], [0.0, 5.521, 21.884], [0.0, 6.977, 23.705], [1.987, 8.31, 23.643], [2.032, 9.821, 21.804], [3.995, 0.176, 17.551], [3.995, 1.458, 19.782], [6.057, 3.006, 19.781], [5.968, 4.285, 17.722], [3.995, 11.212, 21.894], [3.995, 1.508, 23.672], [5.86, 2.942, 23.734], [5.967, 4.29, 21.787], [3.995, 5.681, 17.76], [3.995, 6.978, 19.807], [5.823, 8.443, 19.898], [5.957, 9.844, 17.731], [3.995, 5.632, 21.759], [3.995, 6.986, 23.723], [6.004, 8.31, 23.643], [5.959, 9.821, 21.804], [0.0, 0.095, 25.91], [0.0, 1.498, 27.869], [1.933, 3.006, 27.792], [2.022, 4.285, 25.733], [0.0, 11.138, 29.731], [0.0, 1.467, 31.758], [2.13, 2.942, 31.746], [2.024, 4.29, 29.798], [0.0, 5.578, 25.611], [7.99, 7.014, 27.791], [2.168, 8.443, 27.91], [2.033, 9.844, 25.743], [0.0, 5.521, 29.896], [0.0, 6.977, 31.717], [1.987, 8.31, 31.654], [2.032, 9.821, 29.816], [3.995, 0.176, 25.563], [3.995, 1.458, 27.793], [6.057, 3.006, 27.792], [5.968, 4.285, 25.733], [3.995, 11.212, 29.906], [3.995, 1.508, 31.683], [5.86, 2.942, 31.746], [5.967, 4.29, 29.798], [3.995, 5.681, 25.772], [3.995, 6.978, 27.818], [5.823, 8.443, 27.91], [5.957, 9.844, 25.743], [3.995, 5.632, 29.771], [3.995, 6.986, 31.735], [6.004, 8.31, 31.654], [5.959, 9.821, 29.816]]}, "superlattice_after_relaxing": {"cell_A": [[7.99, 0.0, 0.0], [0.0, 11.3, 0.0], [0.0, 0.0, 32.778]], "symbols": ["Zn", "Se", "Zn", "Se", "Cd", "Se", "Zn", "Se", "Zn", "Se", "Zn", "Se", "Zn", "Se", "Cd", "Se", "Zn", "Se", "Zn", "Se", "Zn", "Se", "Zn", "Se", "Zn", "Se", "Cd", "Se", "Cd", "Se", "Cd", "Se", "Zn", "Se", "Zn", "Se", "Cd", "Se", "Zn", "Se", "Zn", "Se", "Zn", "Se", "Zn", "Se", "Cd", "Se", "Zn", "Se", "Zn", "Se", "Zn", "Se", "Zn", "Se", "Zn", "Se", "Cd", "Se", "Cd", "Se", "Cd", "Se", "Ga", "As", "Ga", "P", "Ga", "Sb", "Ga", "P", "Ga", "Sb", "Ga", "Sb", "Ga", "P", "Ga", "P", "Ga", "Sb", "Ga", "P", "Ga", "P", "Ga", "P", "Ga", "P", "Ga", "Sb", "Ga", "P", "Ga", "P", "Ga", "As", "Ga", "P", "Ga", "Sb", "Ga", "P", "Ga", "Sb", "Ga", "Sb", "Ga", "P", "Ga", "P", "Ga", "Sb", "Ga", "P", "Ga", "P", "Ga", "P", "Ga", "P", "Ga", "Sb", "Ga", "P", "Ga", "P"], "positions_A": [[0.028, -0.108, 1.051], [7.989, 1.413, 2.943], [2.018, 2.771, 2.98], [2.028, 4.222, 0.964], [0.038, 0.111, 5.196], [0.01, 1.424, 7.439], [2.02, 2.766, 7.314], [1.915, 3.925, 5.152], [0.015, 5.687, 0.948], [0.111, 6.828, 3.143], [2.007, 8.363, 3.048], [2.034, 9.789, 1.04], [0.025, 5.431, 5.162], [0.013, 6.714, 7.25], [1.969, 8.447, 7.255], [2.091, 9.804, 5.022], [3.963, 0.083, 0.942], [3.995, 1.347, 3.058], [5.972, 2.777, 2.99], [5.959, 4.253, 0.994], [3.968, 0.045, 5.149], [3.981, 1.327, 7.267], [5.97, 2.761, 7.314], [6.09, 3.954, 5.151], [3.978, 5.727, 0.822], [3.907, 6.894, 2.963], [6.018, 8.389, 3.057], [5.949, 9.888, 0.914], [3.99, 5.492, 5.155], [3.989, 6.821, 7.391], [6.03, 8.41, 7.282], [5.906, 9.91, 5.16], [0.025, 0.027, 9.419], [7.988, 1.41, 11.389], [2.015, 2.738, 11.427], [2.019, 4.088, 9.381], [0.036, 0.105, 13.666], [0.001, 1.573, 15.859], [2.029, 2.966, 15.903], [1.915, 3.91, 13.575], [0.021, 5.481, 9.366], [0.106, 6.838, 11.427], [1.982, 8.41, 11.383], [1.981, 9.893, 9.439], [0.025, 5.38, 13.408], [0.009, 6.618, 15.523], [1.943, 8.376, 15.596], [2.082, 9.791, 13.396], [3.967, 0.014, 9.361], [3.995, 1.336, 11.43], [5.973, 2.749, 11.417], [5.978, 4.119, 9.383], [3.967, 0.029, 13.514], [3.985, 1.502, 15.546], [5.957, 2.968, 15.861], [6.078, 3.956, 13.546], [3.981, 5.503, 9.41], [3.905, 6.939, 11.364], [6.032, 8.438, 11.423], [6.004, 9.998, 9.344], [3.978, 5.48, 13.527], [3.985, 6.745, 15.834], [6.049, 8.341, 15.674], [5.906, 9.895, 13.577], [0.001, 0.268, 17.93], [-0.001, 1.592, 19.932], [1.93, 3.072, 19.917], [2.012, 4.269, 17.86], [-0.001, 11.202, 21.759], [-0.002, 1.554, 23.773], [2.128, 3.031, 23.801], [2.026, 4.399, 21.874], [-0.003, 5.508, 17.741], [7.986, 7.118, 19.799], [2.155, 8.561, 19.924], [1.988, 9.98, 17.759], [-0.002, 5.631, 21.93], [-0.002, 7.075, 23.77], [1.984, 8.405, 23.721], [2.03, 9.895, 21.867], [3.995, 0.218, 17.62], [3.992, 1.54, 19.841], [6.056, 3.072, 19.907], [5.974, 4.261, 17.84], [3.993, 11.285, 21.952], [3.991, 1.589, 23.736], [5.857, 3.031, 23.801], [5.96, 4.398, 21.87], [3.995, 5.587, 17.996], [3.994, 7.091, 19.874], [5.829, 8.563, 19.95], [6.001, 9.984, 17.798], [3.993, 5.748, 21.838], [3.993, 7.089, 23.797], [6.002, 8.404, 23.724], [5.957, 9.899, 21.881], [-0.001, 0.193, 25.943], [-0.001, 1.607, 27.888], [1.927, 3.118, 27.839], [2.02, 4.38, 25.787], [-0.004, 11.236, 29.726], [0.005, 1.429, 31.814], [2.123, 2.87, 31.65], [2.019, 4.391, 29.857], [-0.002, 5.67, 25.674], [7.986, 7.078, 27.882], [2.162, 8.512, 27.995], [2.03, 9.935, 25.83], [-0.005, 5.641, 30.042], [-0.005, 7.123, 31.879], [1.985, 8.43, 31.72], [2.023, 9.927, 29.88], [3.992, 0.272, 25.646], [3.992, 1.569, 27.875], [6.059, 3.115, 27.847], [5.966, 4.379, 25.791], [3.995, 11.297, 29.979], [3.985, 1.466, 31.838], [5.863, 2.867, 31.689], [5.966, 4.379, 29.875], [3.993, 5.77, 25.819], [3.993, 7.056, 27.858], [5.823, 8.514, 27.975], [5.957, 9.94, 25.822], [3.996, 5.743, 29.823], [3.994, 7.137, 31.739], [5.999, 8.435, 31.691], [5.961, 9.925, 29.853]]}, "run_times": ["r²SCAN+rVV10 relaxation of a strained layer in VASP, 2 runs (32 atoms): 2,028 to 2,503 s each on 16 vCPUs (AMD EPYC, Intel Xeon).", "r²SCAN and HSE06 levels of a strained layer in VASP, 2 runs (32 atoms): 1,884 to 2,170 s each on 16 vCPUs (AMD EPYC, Intel Xeon).", "r²SCAN levels of a strained layer, without and with spin–orbit coupling, in VASP, 2 runs (32 atoms): 611 to 733 s each on 16 vCPUs (AMD EPYC).", "r²SCAN relaxation of the superlattice in VASP (128 atoms): 2,949 s on 60 vCPUs (AMD EPYC)."]}